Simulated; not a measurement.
{"formula": "RbSnVCl6", "space_group": "P312", "property": "effective masses", "method": {"name": "r²SCAN+U+rVV10 without spin–orbit coupling or phonons, as the bare bands' conductivity masses, averaged over each edge's carriers at 300 K", "program": "The DFT code and BoltzTraP2 26.3.1"}, "notes": ["A carrier's mass is the harmonic mean over directions.", "The distance to the next band is the least at one k-point, among the states within 0.1 eV of the edge.", "A density-of-states mass is that of one band with both spins which would hold as many carriers.", "The moments are held in their order, which a real crystal may have lost at 300 K. Another order, even of nearly the same energy, can halve or double a heavy mass.", "These masses can depend strongly on the U, and with the same U two codes differed by a quarter in one of our tests. Real carriers in such a crystal may hop as small polarons, which are left out.", "Coordinates of k are in the reciprocal axes of the conventional cell.", "The remaining notes are on the crystal's structure and ground state.", "In our tests on five chlorides and bromides, the gap in r²SCAN with a U was up to 1.5 eV too narrow.", "r²SCAN+U+rVV10 can choose the wrong magnetic order, or give one to a crystal that really has none."], "caution": "Some of these results are doubtful; see the notes after them.", "values": {"electron_mass_mₑ": 5.1, "electron_masses_by_direction_mₑ": {"in the ab plane": 4.2, "along c": 8.8}, "electron_density_of_states_mass_mₑ": 4.5, "effective_density_of_conduction_states_at_300_K_per_cm3": 2.4e+20, "conduction_bottom_at": "near k = (0.65, −0.31, 0.03)", "distance_to_the_next_conduction_band_of_its_spin_eV": 1.53, "distance_to_the_conduction_bottom_of_the_other_spin_eV": 1.47, "hole_mass_mₑ": 2.4, "hole_masses_by_direction_mₑ": {"in the ab plane": 1.7, "along c": 12}, "hole_density_of_states_mass_mₑ": 2.8, "effective_density_of_valence_states_at_300_K_per_cm3": 1.2e+20, "valence_top_at": "near k = (0.34, 0.31, 0.16)", "distance_to_the_next_valence_band_of_its_spin_eV": 0.72, "distance_to_the_valence_top_of_the_other_spin_eV": 0.48}, "structure": {"cell": {"a": 6.887, "c": 6.769}, "sites": [["Rb", "1a", 0, 0, 0], ["Sn", "1d", "1/3", "2/3", 0.5], ["V", "1f", "2/3", "1/3", 0.5], ["Cl", "6l", 0.3892, 0.0443, 0.7069]], "relaxed_in": "r²SCAN+U+rVV10 (U = 1 eV on V)", "starting_structure": "a calculated one from the Alexandria database"}, "ground_state": {"method": "r²SCAN+U+rVV10", "program": "dft", "energy_above_hull_meV_per_atom": 87, "magnetic_order": "ferromagnetic", "kind_of_order_is_decided_in_this_method": false}, "notes_on_the_results": {"notes": ["The gap of these bands, 0.66 eV, is well under HSE06's, 1.80, but HSE06 can overstate the gaps of such compounds, so either may be the nearer.", "The remaining notes are on the crystal's structure and ground state.", "The magnetic order is undecided, since the lowest states are too close to rank with confidence."], "on_the_method": {"known_error": "We have no test on magnets or on bands as narrow as its electrons', whose masses depend strongly on the functional and the U, and whose real carriers often hop as small polarons."}}, "run_times": {"this_property": ["r²SCAN+U+rVV10 single point with band energies, 5 runs (9 atoms, 150 k-points, spin-polarised): from 16 s (bands at 34 k-points) to 82 s (bands at 252 k-points) on 16 vCPUs (Intel Xeon), summing to 4.8 min.", "r²SCAN+U+rVV10 single point with band energies (9 atoms, 150 k-points, bands at 2 k-points, spin-polarised): 29 s on 4 vCPUs (Intel Xeon).", "BoltzTraP2, band interpolation and Boltzmann transport (9 atoms, 3 bands, 402 irreducible k-points): 3 s on 4 vCPUs (AMD EPYC).", "Together these used 79 vCPU-minutes."]}}